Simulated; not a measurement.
{"formula": "Sc2TiNi4Ge4", "space_group": "Immm", "property": "Bader charges", "method": {"name": "r²SCAN, with Bader's analysis of the density", "program": "our DFT code", "known_error": "In our tests on over 100 crystals, our DFT code's and VASP's mean charges of an element differed by 0.01 e in the median, and by about 0.3 e at most, in perchlorates, where our DFT code's match a calculation with all the electrons."}, "notes": ["Sites are numbered by element in the order of the structure's list, and are given only where an element's atoms differ by 0.05 e or more.", "A Bader charge is not an oxidation state: in a salt it's usually smaller, and in an alloy it also counts how the atoms share the space.", "Our own script averages the atoms' charges, and gives any maximum of the density on a bond between two like atoms of a non-metal or metalloid to those atoms.", "Electrons between the atoms, as in an electride, count as an atom's unless the density has a maximum there."], "caution": "The crystal's structure or ground state is in some doubt; see the notes after the results.", "structure": {"cell": {"a": 3.864, "b": 6.478, "c": 12.766}, "sites": [["Sc", "4i", 0, 0, 0.373], ["Ti", "2b", 0, 0.5, 0.5], ["Ni", "8l", 0, 0.198, 0.1787], ["Ge", "4g", 0, 0.2912, 0], ["Ge", "4j", 0.5, 0, 0.2132]], "relaxed_in": "r²SCAN", "starting_structure": "a calculated one from the Open Quantum Materials Database"}, "values": {"mean_charges_e": {"Sc": 1.57, "Ti": 1.4, "Ni": -0.4, "Ge": -0.73}, "charges_of_unlike_sites_e": {"Ge1": -1.06, "Ge2": -0.4}, "mean_basin_volumes_Å3": {"Sc": 10.5, "Ti": 11.4, "Ni": 13.3, "Ge": 18.6}}, "ground_state": {"method": "r²SCAN", "program": "our DFT code", "energy_above_hull_meV_per_atom": 48, "magnetic_order": "ferromagnetic", "kind_of_order_is_decided_in_this_method": false}, "notes_on_the_results": {"notes": ["The remaining notes are on the crystal's structure and ground state.", "The magnetic order is undecided, since the lowest states are too close to rank with confidence. DFT often gives a metal weak moments that the real one lacks, so this one's may not be real."]}, "run_times": {"this_property": ["Our DFT code, r²SCAN single point with Bader charges (11 atoms, 768 k-points, spin-polarised): 85 s on 16 vCPUs (AMD EPYC)."]}}